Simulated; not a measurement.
{"formula": "Y2O2Se", "space_group": "I4/mmm", "property": "electric field gradients and quadrupole couplings", "method": {"name": "r²SCAN", "program": "dft", "known_error": "In our tests on 74 crystals, 83 quadrupole couplings of various elements lay typically 10% from the measured ones, and within 25% four times in five, though small ones can be far off."}, "notes": ["The gradients are for atoms at rest. Vzz is the tensor's principal value of largest size. A coupling is the size of eQVzz/h, for the isotope's tabulated quadrupole moment Q (Stone, IAEA, INDC(NDS)-0833, 2021).", "The remaining notes are on the crystal's structure and ground state.", "The gap in r²SCAN is typically 20 to 30% too narrow, by our tests."], "values": {"sites": {"Y": {"Vzz_1e21_V_per_m2": 6.98, "asymmetry": 0.0}, "O": {"Vzz_1e21_V_per_m2": 1.3, "asymmetry": 0.0, "Vzz_axis": "along c", "isotope": "17O", "quadrupole_coupling_size_MHz": 0.803, "highest_NQR_line_MHz": 0.241}, "Se": {"Vzz_1e21_V_per_m2": -4.8, "asymmetry": 0.0}}}, "structure": {"cell": {"a": 3.82, "c": 12.079}, "sites": [["Y", "4e", 0, 0, 0.3429], ["O", "4d", 0, 0.5, 0.25], ["Se", "2a", 0, 0, 0]], "relaxed_in": "r²SCAN", "starting_structure": "a calculated one from the Alexandria database"}, "ground_state": {"method": "r²SCAN", "program": "dft", "energy_above_hull_meV_per_atom": 45, "magnetic_order": "none"}, "notes_on_the_results": {"notes": ["By Löwdin's projections, O's p orbital along the axis of Vzz holds 1.66 electrons, and the two across it 1.66 each on average. These counts move charge from anions to cations, so they compare only between sites with like neighbours, and to about 0.03 electron. In our tests an imbalance of under 0.2 electron followed the gradient poorly.", "The remaining notes are on the crystal's structure and ground state.", "The crystal lies 45 meV per atom above another structure of this formula, one from the Materials Project in space group P-3m1."]}, "run_times": {"this_property": ["r²SCAN single point with electric field gradients (5 atoms, 400 k-points): 5 s on 4 vCPUs (AMD EPYC).", "r²SCAN single point (5 atoms, 400 k-points): 5 s on 4 vCPUs (AMD EPYC).", "Together these used 40 vCPU-seconds."]}}